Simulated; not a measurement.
{"film": "amorphous In–Ga oxide (In:Ga = 1:1)", "defect": "two H in an oxygen vacancy", "method": "Plane-wave PAW DFT in VASP 6.6.1, with the potentials In_d, Ga_d_GW, Zn, O and H, at 450 eV, in a periodic amorphous cell of about 72 metal atoms, made self-consistent at the one k-point (¼, ¼, ¼). Each run begins with a rough one in PBEsol, which in a charged cell gives a BRMIX warning, as it starts from neutral atoms. Every run is a single point at a structure that r²SCAN relaxed in our DFT code, in a cell that a learned potential had quenched. A defect's structure is a minimum from a search about one site. It needn't be the lowest there, nor its charge the stable one. The cell has one defect for about 100 O, and a uniform background cancels any charge. Its O are matched to the perfect film's by the least movement, which also names any vacant site, and a distance from the defect is from the nearest of that site and its H. r²SCAN and LAK are meta-GGAs, and HSE06 is a screened hybrid. A quadrupole coupling, as NMR sees it, is C_Q = eQV_zz/h, where V_zz is the largest principal value in size of the electric field gradient at the nucleus, with the atoms at rest and no spin. η is that tensor's asymmetry, from 0 to 1, and near 1 the sign of C_Q means little. Q is 2.85783 for ²H, −25.58 for ¹⁷O, 772 for ¹¹⁵In, 107 for ⁷¹Ga and 122 for ⁶⁷Zn, in mb (Pyykkö, Mol. Phys. 116, 1328, 2018), the last good to 8%. The cores are frozen, so their polarisation is left out. The atoms described are any H, any hydroxyl's O, the nearest metal to any H on metal and, where electrons are trapped, the nearby metal or pair of metals whose spheres gain most s electrons in r²SCAN. Beside an H, those must also match the metals that hold the electrons in our DFT code. If that leaves no O or no metal, the most changed one is added, which is that within 4 Å whose 1s level the defect moves most, up or down. In, Ga and Zn count as bonded to O within 2.65, 2.35 and 2.5 Å, and to H within 2.45, 2.2 and 2.25, and H to O within 1.3.", "film's_making": "The film is modelled by 8 cubic, periodic and stoichiometric cells of 180 atoms, with no surface and no hydrogen of their own. A learned potential cooled each from a melt, at 10 K/ps from 1,900 to 700 K, at no pressure. r²SCAN relaxed the cells to zero pressure, though a cube keeps a shear stress of about 1 GPa, and aged them: it put a vacancy (neutral, and +2) or a proton at each O, or a hydride beside each metal atom, relaxed, undid that and relaxed again, and kept any form that was over 0.04 eV lower with no O–O or metal–metal bond. A wider search can still find lower ones. A sputtered or ALD film isn't made so, and its structure may differ.", "known_errors": "Against PySCF's r²SCAN with all electrons in 11 small molecules, the gradients at In, Ga and Zn were on average 10 to 12% too small with the usual potentials, and 2 to 4% with semicore ones, which free the next s and p shells. With either they were about 4% too small at O, and 3% too large at H. In four cells of amorphous InGaZnO₄, semicore potentials raised In's by 10%, Ga's by 9% and Zn's by 4%. No value here is corrected for that. In five defects' cells with the usual potentials, a cutoff of 600 eV or four k-points moved an element's in r²SCAN by under 1% on average. No larger cell was tried, and no second code has repeated a film.", "lab_check": "Against seven measured couplings of Zn, Ga and O in crystalline oxides and hydroxides, r²SCAN's median miss was 20%, which misses our bar of 15%, LAK's 20% and HSE06's 18%. r²SCAN's were 20 to 26% too small at three Ga, 43% at the one Zn, and up to 17% too large at three O. With semicore potentials, which we tried afterwards, its median miss was 18%. We found none at In or H, or in a film.", "series": "Quadrupole couplings: pairs of H in oxygen vacancies in amorphous In–Ga oxide (In:Ga = 1:1)", "cell": {"name": "cell 5, site 122", "atoms_with_no_defect": "In36 Ga36 O108", "side_Å": 13.21, "film's_density_g/cm³": 6.02}, "charge": "0", "hydrogen_is": "two H on metals", "metals_about_the_vacant_site_in_the_perfect_film": "In2Ga2", "atoms_within_4_Å_of_the_defect_or_described_below,_by_their_numbers_in_this_cell,_xyz_in_Å": "the vacant site: -0.68 0.26 0.13; H 179: 0.00 0.00 0.00; H 180: -2.03 0.22 0.18; Ga 66: -2.21 1.64 -0.65; In 32: 1.43 0.69 0.86; Ga 45: -0.33 -0.99 -1.61; In 25: -2.86 0.46 1.92; O 84: -1.66 0.18 -2.14; O 81: -3.60 2.08 0.68; O 152: 0.11 -2.47 -0.40; O 95: 1.19 -0.29 -2.40; O 116: -2.18 -1.47 2.36; O 86: -1.19 2.99 0.21; O 125: 1.82 2.04 -0.72; O 154: 2.64 -1.05 0.49; O 76: -1.42 1.74 2.74; O 161: -3.05 -2.60 -0.51; O 170: -4.67 0.55 -1.49; O 101: -4.95 -0.29 1.22; O 87: 1.16 0.01 2.97; Ga 64: 1.77 -2.66 0.67; In 15: -1.53 -2.90 1.03; Ga 42: 1.70 1.49 -2.42; Ga 36: -5.24 1.40 0.16; O 140: -2.83 2.77 -1.99; O 88: 0.42 -2.79 2.15; O 137: -0.86 -2.59 -2.65; In 23: -4.95 -2.21 0.38; In 18: -2.06 3.55 2.07; O 112: 2.52 2.21 1.90; Ga 38: 0.42 -1.56 3.58; Ga 55: -2.54 -0.36 -3.68", "nuclei": [{"nucleus": "²H of atom 179", "is": "an H on metal", "neighbours_(and_how_many_O_each_metal_has)": "In at 1.80 Å (4 O), Ga at 1.92 Å (4 O); nearest O at 2.51 and 2.69 Å; H at 2.05 Å", "C_Q_MHz": {"r²SCAN": 0.061, "LAK": 0.063, "HSE06": 0.064}, "η": {"r²SCAN": 0.15, "LAK": 0.15, "HSE06": 0.15}}, {"nucleus": "²H of atom 180", "is": "an H on metal", "neighbours_(and_how_many_O_each_metal_has)": "Ga at 1.65 Å (4 O), In at 1.94 Å (5 O); nearest O at 2.35 and 2.48 Å; H at 2.05 Å", "C_Q_MHz": {"r²SCAN": 0.05, "LAK": 0.052, "HSE06": 0.051}, "η": {"r²SCAN": 0.85, "LAK": 0.85, "HSE06": 0.83}}, {"nucleus": "¹⁷O of atom 81", "is": "the most changed O within 4 Å", "neighbours_(and_how_many_O_each_metal_has)": "Ga at 1.85 Å (5 O), Ga at 1.97 Å (4 O), In at 2.17 Å (5 O), In at 2.54 Å (6 O)", "from_the_defect_Å": 2.48, "in_the_perfect_film": "Ga at 1.86 Å (5 O), Ga at 1.90 Å (5 O), In at 2.05 Å (5 O)", "moved_from_there_Å": 0.61, "in_the_perfect_film_in_r²SCAN": {"C_Q_MHz": 4.1, "η": 0.55}, "C_Q_MHz": {"r²SCAN": -1.87, "LAK": -1.72, "HSE06": -1.98}, "η": {"r²SCAN": 0.98, "LAK": 0.93, "HSE06": 0.96}}, {"nucleus": "¹¹⁵In of atom 32", "is": "the nearest metal to an H on metal", "neighbours": "O at 2.12, 2.14, 2.15 and 2.23 Å; H at 1.80 Å; nearest metal In at 3.24 Å", "from_the_defect_Å": 1.8, "in_the_perfect_film": "O at 2.11, 2.16, 2.18, 2.18 and 2.18 Å; nearest metal In at 3.28 Å", "moved_from_there_Å": 0.19, "in_the_perfect_film_in_r²SCAN": {"C_Q_MHz": 205, "η": 0.29}, "C_Q_MHz": {"r²SCAN": 267, "LAK": 263, "HSE06": 280}, "η": {"r²SCAN": 0.81, "LAK": 0.82, "HSE06": 0.8}}, {"nucleus": "⁷¹Ga of atom 66", "is": "the nearest metal to an H on metal", "neighbours": "O at 1.86, 1.89, 1.97 and 2.16 Å; H at 1.65 Å; nearest metal In at 2.90 Å", "from_the_defect_Å": 1.65, "in_the_perfect_film": "O at 1.90, 1.91, 1.91, 2.01 and 2.04 Å; nearest metal In at 2.99 Å", "moved_from_there_Å": 0.36, "in_the_perfect_film_in_r²SCAN": {"C_Q_MHz": 14.3, "η": 0.18}, "C_Q_MHz": {"r²SCAN": -23.1, "LAK": -23.5, "HSE06": -23.6}, "η": {"r²SCAN": 0.72, "LAK": 0.71, "HSE06": 0.73}}], "other_atoms_within_4_Å": {"columns": "the atom (and its neighbours), its distance from the defect in Å, C_Q in MHz in the perfect film in r²SCAN, the same here in r²SCAN, LAK and HSE06, and η here in r²SCAN", "rows": ["Ga 45 (4 O and 1 H, was 5 O) 1.92 -11.4 17.0 16.9 17.8 0.76", "In 25 (5 O and 1 H, was 5 O) 1.94 -292 123 122 -132 0.99", "O 84 (Ga3) 2.35 5.14 6.04 5.64 6.26 0.38", "O 152 (InGa3) 2.51 1.73 2.32 2.21 2.40 0.25", "O 95 (InGa2) 2.69 5.75 6.00 5.57 6.25 0.62", "O 116 (In3) 2.77 3.30 -3.26 -3.01 -3.52 0.87", "O 86 (In2Ga) 2.77 4.15 -4.27 -4.17 4.30 0.98", "O 125 (In2Ga) 2.83 5.61 5.58 5.16 5.84 0.32", "O 154 (In2Ga) 2.88 6.48 6.17 5.73 6.43 0.17", "O 76 (In3) 3.03 4.49 4.84 4.43 5.12 0.35", "O 161 (In2Ga) 3.08 5.44 5.87 5.45 6.13 0.23", "O 170 (Ga3) 3.14 4.68 3.88 3.66 4.00 0.66", "O 101 (In3Ga, was In2Ga) 3.14 1.88 -0.91 -0.83 1.00 0.95", "O 87 (In3Ga) 3.18 3.75 3.31 3.12 3.45 0.71", "Ga 64 (5 O) 3.27 7.7 7.7 7.7 8.1 0.49", "In 15 (5 O) 3.27 -100 -80 -81 -85 0.78", "Ga 42 (4 O) 3.31 -20.7 -18.9 -18.9 -19.8 0.62", "Ga 36 (5 O) 3.42 -16.9 -14.9 -15.1 -15.5 0.35", "O 140 (InGa2) 3.45 5.14 5.40 5.09 5.60 0.20", "O 88 (In2Ga2) 3.55 -3.17 -3.22 -3.15 -3.24 0.40", "O 137 (Ga3) 3.81 4.59 4.82 4.53 4.95 0.36", "In 23 (4 O) 3.81 226 231 228 244 0.91", "In 18 (6 O, was 5 O) 3.83 -359 -390 -389 -411 0.50", "O 112 (In3Ga) 3.85 2.20 2.41 2.37 2.42 0.39", "Ga 38 (4 O) 3.92 22.7 23.3 23.4 24.1 0.55", "Ga 55 (4 O) 3.93 9.1 10.0 10.0 10.4 0.28"]}, "run_times": ["r²SCAN ground state, with core levels and field gradients, in VASP, 2 runs (180 to 181 atoms): 749 to 792 s each on 16 vCPUs (AMD EPYC, Intel Xeon).", "LAK ground state, with core levels and field gradients, in VASP (181 atoms): 817 s on 16 vCPUs (AMD EPYC).", "HSE06 ground state, with core levels and field gradients, in VASP (181 atoms): 2,869 s on 16 vCPUs (AMD EPYC)."]}